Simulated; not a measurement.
{"fragment": "Ru(tmm)(CO)3", "formula": "RuC7H6O3", "covered_by": "O*, 16 in the cell, or 10.1 a nm²", "abbreviations": {"tmm": "trimethylenemethane, C4H6"}, "face": "Ru(0001)", "about": "Part of a network of reactions for the thermal atomic layer deposition of Ru on itself. The slab was cut from the crystal at rev-vdW-DF2's lattice (a = 2.711, c = 4.276 Å), and is 6.4 Å thick, with its lowest 50% of atoms held. In rev-vdW-DF2's tests of this slab with Cl, CO and an adatom, a finer k-mesh than the energies' moved an energy of adsorption by up to 0.01 eV (0.5%), a wider cell (where the site was the same) by 0.01 eV (0.6%), and more held layers by 0.07 eV (3.3%), where the percentages are of those energies' mean size.", "method": "Plane-wave PAW DFT in our DFT code. rev-vdW-DF2 made the structures and vibrations, from starts that learned potentials proposed, and r²SCAN+rVV10, optB88-vdW and RPBE are single points on those structures. optB88-vdW is close kin to rev-vdW-DF2, so their agreement shows little. RPBE has no dispersion, so it binds large fragments too weakly, to the slab and to each other. A star marks what is adsorbed. Energies are electronic, with no zero-point energy unless they say so. PET-MAD ran with D3 dispersion. The slab is Ru100, with its lowest 50 atoms held, in a cell of 1.59 nm² by 27.5 Å, with a dipole correction. Its k-mesh is 2×2 shifted for structures and 3×3 shifted for energies, which are extrapolated from a Gaussian smearing of 0.2 eV. Each energy had a search for lower electronic states. rev-vdW-DF2's also tested for a magnet, and the other methods have spin only where it found one. In a bond or a structure the slab's atoms are marked (s) and the layer's (l), and z is from the slab's highest atom under the layer alone. Atoms count as bonded within 1.22 times the sum of their covalent radii plus 0.1 Å, and hollows of different stacking aren't told apart. Wavenumbers are with the slab held still, so by the reduced mass the stretch of a bond to one of its atoms is too low, by up to about half where that atom is much the lighter. The layer is held still too, so the stretch of a heavy atom's bond to one of its light atoms can be several times too low. The layer's copies are spectators, and whatever the equation names is added to them. Every structure has that same count, which stay whole on the slab but are arranged anew, and its energy is taken against the layer alone, as its own search arranged it, which needn't be the lowest way. What is added can squeeze the spectators into the rest of a small cell, which can cost more than on a wide face at this coverage. Only a metal atom that is added, bare or in a complex, may bond to spectators, and not if one of its ligands is their like. Any other bond to one counts as another species, and so as another step. Whether such a layer would form, or last at a process's temperature, isn't tested here.", "the_layer_alone_in_rev-vdW-DF2": {"copies_by_their_bonds": {"O to 3 Ru": 16}}, "known_errors": ["Against 9 binding energies of H, O and small molecules on Ru, Rh and Ir, derived from measurements, the mean absolute error was 0.33 eV (29% of the mean size) in rev-vdW-DF2, 0.49 (43%) in r²SCAN+rVV10, 0.33 (29%) in optB88-vdW and 0.29 (25%) in RPBE. In rev-vdW-DF2, all of them were too strong. RPBE's error is mostly that of NH₃ and two alkanes, which it binds too weakly or not at all. In rev-vdW-DF2, 7 differences between them of over 0.2 eV (0.61 on average) were 25% off, and 100% had the right sign. So rev-vdW-DF2 missed our pass mark (0.2 eV and 25%, with differences under 50% off and 85% right in sign). Trends between faces are barely tested. No measured case had a halogen, a precursor or a large ligand, or was on Mo or a compound.", "In all 26 whole reactions that were checked against tabulated enthalpies (of metal halides, carbonyls and RuO₄), all four methods put the way from the gaseous precursor to the film too far uphill, by a mean 1.6 to 1.9 eV a molecule (47% to 57% of the mean size). Their spread doesn't show this error, and how it's shared among the steps is unknown.", "That check is of clean faces. Among spectators only two values were checked, water's binding among O on Ru and CO's barrier to burning among O on Rh (with 0.44 of a layer, against the measured 0.5), and the mean absolute error was 0.18 eV (20% of the mean size) in rev-vdW-DF2, 0.33 (37%) in r²SCAN+rVV10, 0.18 (21%) in optB88-vdW and 0.27 (30%) in RPBE. These are too few for a pass.", "A lower arrangement may exist. A fragment that is no step's reactant has seldom had such a start.", "Of 161 random states and tops on covered faces, a search twice as long from another seed found one lower by over 0.1 eV for 29 (18%), by 1.12 eV at most, and only a higher one for 25. It found one for 1 of the 2 that had none.", "In 14 random cases with no spin in the narrower cells, VASP's r²SCAN+rVV10 gave the saddles' heights over their two ends within 0.008 eV of this program's on average (1.0% of their mean size), and 0.04 eV at worst."], "search": "The learned potential PET-MAD relaxed 56 starts, and then 48 changes to the lowest. The starts brought the free molecule down onto the layer or into a hole in it, or took its poses from the clean face, so a lower form may lie behind a barrier. Another learned potential relaxed the lowest again. DFT relaxed 6 of the proposed structures. The given state is from one that was taken from the path of a step.", "reaction": "Ru(tmm)(CO)3(g) → Ru(tmm)(CO)3*", "its_energy_eV": {"covered": {"rev-vdW-DF2": -1.45, "r²SCAN+rVV10": -2.04, "optB88-vdW": -1.44, "RPBE": 1.1, "range": "3.14 eV, 208% of their mean size (0.60 eV without RPBE)", "signs": "differ, but only by RPBE's"}, "clean": {"rev-vdW-DF2": -3.4, "r²SCAN+rVV10": -4.0, "optB88-vdW": -3.22, "RPBE": -1.07}}, "rise_from_the_clean_face_eV": {"rev-vdW-DF2": 1.95, "r²SCAN+rVV10": 1.96, "optB88-vdW": 1.77, "RPBE": 2.17, "range": "0.40 eV, 20% of their mean size (0.19 eV without RPBE)", "signs": "agree"}, "entrance": "PET-MAD pressed the molecule through the layer onto the slab and lifted it off in several ways, and DFT relaxed only the highest point of the lowest one or two, with the height of its centre held and springs that keep its bonds from stretching far, which can raise it. A point whose layer then moved by over 0.8 Å is passed over, so the easiest way in may be lower. It lay 3.0 Å from the slab, and at 0.28 eV against the free molecule in rev-vdW-DF2. It was still 1.5 Å above the layer there, so that energy probably comes from bending the molecule or rearranging the layer, which weren't told apart. It may be a real cost of getting ready to bind, or may be the search's.", "in_rev-vdW-DF2": {"bonded": "Ru to 3 Ru; C to 1 Ru (×2)", "bonded_on_the_clean_face": "Ru to 3 Ru; C to 3 Ru; H to 1 Ru; C to 1 Ru (×2)", "bonds_to_the_slab_Å": {"Ru1–Ru(s)": [2.78, 2.78, 3.02], "C12–Ru(s)": [2.01], "C14–Ru(s)": [2.01]}, "own_bonds_Å": {"Ru1–C2": 2.51, "Ru1–C5": 2.08, "C2–C5": 1.45, "Ru1–C6": 2.23, "C5–C6": 1.42, "Ru1–C9": 2.23, "C5–C9": 1.42, "Ru1–C12": 2.15, "C12–O13": 1.18, "Ru1–C14": 2.16, "C14–O15": 1.17, "Ru1–C16": 1.88, "C16–O17": 1.15}, "bader_charge_e": -0.03, "bader_charges_e": {"Ru1": 0.67, "C2": -0.23, "C5": -0.06, "C6": -0.1, "C9": -0.1, "C12": 0.79, "O13": -1.07, "C14": 0.79, "O15": -1.07, "C16": 1.0, "O17": -1.07}, "work_function_eV": {"the_layer_alone": 6.42, "with_it": 5.61}, "wavenumbers_cm-1": "62 69 77 81 106 107 126 132 170 173 208 248 254 282 339 346 378 402 412 417 429 438 466 480 501 550 709 719 803 818 882 944 958 961 985 1028 1098 1340 1365 1407 1470 1474 1817 1822 2026 3035 3047 3049 3136 3141 3141", "to_the_nearest_spectators_Å": ["H4–O(l) 2.09", "H3–O(l) 2.10", "H4–O(l) 2.81"], "structure_Å": "Ru1 0.00 0.00 2.37; C2 -2.19 1.23 2.40; H3 -2.24 2.31 2.26; H4 -3.13 0.70 2.29; C5 -1.46 0.85 3.59; C6 -1.48 -0.53 3.96; H7 -2.28 -1.17 3.59; H8 -0.98 -0.86 4.87; C9 -0.28 1.58 3.93; H10 -0.15 2.58 3.53; H11 0.27 1.34 4.84; C12 1.65 1.30 1.91; O13 2.37 1.84 2.65; C14 -0.31 -2.09 1.90; O15 -0.41 -2.98 2.66; C16 1.35 -0.78 3.42; O17 2.15 -1.24 4.11; Ru(s) -0.23 -1.44 0.01; Ru(s) -1.56 0.89 -0.05; Ru(s) 1.12 0.92 0.00; O(l) -4.24 -0.65 1.13; O(l) -1.62 3.97 1.13; O(l) -5.50 1.75 1.22"}, "doubts": ["Some of these results are doubtful; see the notes after them."], "notes_on_the_results": {"doubts": ["In rev-vdW-DF2 1 of 5 starts of Ru(tmm)(CO)3* on the clean face didn't stay as they were. The lowest of those became Ru(tmm)(CO)2* + CO*, 0.20 eV below the given state, which may be short-lived."]}, "run_times": ["a search for a fragment's layers with the learned potential PET-MAD (137 atoms): 3,325 s on 16 vCPUs (AMD EPYC).", "anneals by molecular dynamics, and relaxations with a learned potential, and not DFT (116 atoms): 103 s on one shared H100.", "relaxations with a learned potential, and not DFT, 2 runs (116 to 133 atoms): 1 to 4 s each on one shared H100.", "rev-vdW-DF2 relaxation of a slab in our DFT code, 10 runs (116 to 133 atoms): 72 to 3,357 s each on 16 vCPUs (AMD EPYC, Intel Xeon).", "rev-vdW-DF2 single point on a slab in our DFT code, with a search for lower electronic states, 7 runs (116 to 133 atoms): 48 to 1,772 s each on 16 vCPUs (AMD EPYC).", "a search for a fragment's poses with the learned potential PET-MAD (117 atoms): 906 s on 16 vCPUs (AMD EPYC).", "a search for a fragment's poses among spectators with the learned potential PET-MAD, 2 runs (133 atoms): 1,081 to 1,175 s each on 16 vCPUs (AMD EPYC).", "r²SCAN+rVV10 single point on a slab in our DFT code, with a search for lower electronic states, 4 runs (116 to 133 atoms): 282 to 884 s each on 16 vCPUs (AMD EPYC).", "optB88-vdW single point on a slab in our DFT code, with a search for lower electronic states, 4 runs (116 to 133 atoms): 92 to 229 s each on 16 vCPUs (AMD EPYC).", "RPBE single point on a slab in our DFT code, with a search for lower electronic states, 4 runs (116 to 133 atoms): 77 to 171 s each on 16 vCPUs (AMD EPYC).", "rev-vdW-DF2 force constants of an adsorbate by finite differences in our DFT code, 3 runs (133 atoms): 2,386 to 2,446 s each on 16 vCPUs (AMD EPYC).", "rev-vdW-DF2 relaxation with a molecule's height held in our DFT code, with the learned potential PET-MAD choosing the steps, 2 runs (133 atoms): 334 to 470 s each on 16 vCPUs (AMD EPYC)."]}